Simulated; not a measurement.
{"property": "adsorption energy", "adsorbate": "Ta(NMe2)5", "adsorbate_name": "pentakis(dimethylamido)tantalum", "adsorbate_formula": "C10H30N5Ta", "surface": "Ir(111), with a quarter layer of O in fcc hollows (2×2)", "series": ["Adsorption of compounds of Ta on Ir(111), with a quarter layer of O in fcc hollows (2×2), changing the ligands", "Adsorption of Ta(NMe2)5 on metals with adsorbed O, changing the metal, with its usual cover of O"], "definition": "The energy of the slab with one adsorbate, less those of the relaxed clean slab and the free adsorbate, so that a negative one means binding. It has no zero-point, thermal or spin–orbit term.", "method": "Plane-wave PAW DFT, with a dipole correction and Gaussian smearing of 0.2 eV, extrapolated to none. r²SCAN+rVV10 relaxed the slabs at a cutoff of 570 eV with a shifted 2×2 mesh, and their energies are single points with a shifted 3×3 mesh. rev-vdW-DF2 and vdW-DF2 each relaxed the lowest structure and its references again, with no search of its own (so a looser form may be lower in it) and with the slab scaled to its own lattice, at 510 eV (570 for vdW-DF2). The free adsorbate is in a box, at Γ with 0.01 eV of smearing, relaxed from a conformer that the learned potential OrbMol chose. The DFT code's cutoffs are the middle of a smooth edge, and its single points have its search for lower electronic states. The slab's runs have no spin.", "slab": "The slab was cut from the bulk crystal, with 4 atomic layers. The lowest 2 are held at the bulk's places. Its cell has 64 Ir and 4 O, and one adsorbate on one side, which is 0.98 per nm².", "search": "The learned potential PET-MAD with D3 and another learned potential proposed poses from 240 starts and 48 further moves. DFT took a few steps in 17 trials, and went on to relax 6. The search was for the whole molecule, and didn't look for its reactions, whose products may lie much lower. Starts were put in contact, so a barrier may lie between the gas and a structure here.", "known_errors": "This sort of face wasn't checked against measurements. On others r²SCAN+rVV10 mostly bound small adsorbates too strongly, with mean errors of 23% for atoms, radicals and CO on bare metals, 31% for other molecules there and 41% on bare conducting compounds. Against the RPA on its own structures, on Cu, Ru, Mo and TiN, r²SCAN+rVV10 bound molecules more strongly by 0.42 eV on average (44%, in 38 cases), and atoms and radicals by 0.45 eV (12%, in 17). rev-vdW-DF2 did so by 21% and 13%. In 70 random cases, two searches that were at least as thorough as this one differed by over 0.05 eV in five (by up to 1.2 eV, or about 50%), and in a sixth only one of them found a minimum with the molecule whole. So a lower structure is missed in a few per cent or more. In 25 cases, 1.3 to 2 times the area moved the energy by 0.02 eV on average (1%), and 0.19 at most. On ten metallic faces two more held layers moved CO's and O's energies by 0.06 eV on average (2%), and by 0.13 at most. ", "adsorption_energy_eV": {"r²SCAN+rVV10": -2.19, "rev-vdW-DF2": -1.77, "vdW-DF2": -1.34}, "agreement": "The 3 functionals agree on the sign. They span 0.85 eV, or 39% of r²SCAN+rVV10's value.", "lower_product_from_another_start": {"about": "So in r²SCAN+rVV10 the whole adsorbate is at best metastable. The barrier to this wasn't calculated and may be high, and other products may lie lower.", "binding": "It is split into C10H28N5Ta (bonded to the surface's Ir and O) and 2 × H (bonded to the surface's Ir). Within the adsorbate 3 C–H bonds opened and 1 N–H bond formed. Within the slab 1 Ir–O bond opened.", "energy_from_the_same_zero_eV": {"r²SCAN+rVV10": -2.95, "rev-vdW-DF2": -2.34, "vdW-DF2": -1.61}}, "log10_of_the_desorption_rate_per_s": {"about": "Only an estimate, which takes the binding energy for the barrier. Its prefactor of 1e16 per second is assumed, and could be off by two or three powers of ten. Each 0.1 eV of error in the energy is about another, and r²SCAN+rVV10 mostly binds too strongly, so the true rate is probably higher, and may lie outside the range. A reaction may come first.", "150 °C": {"r²SCAN+rVV10": -10, "range_over_the_functionals": [-10, 0]}, "300 °C": {"r²SCAN+rVV10": -3, "range_over_the_functionals": [-3, 4]}}, "in_r²SCAN+rVV10": {"geometry": {"about": "A bond here is a distance within 0.4 Å of the sum of two covalent radii, or 0.3 Å with H.", "binding": "2 of its H are each bonded to 1 Ir of the surface.", "bonds_to_the_surface": {"adsorbate H (which had bonds to 1 C) to surface Ir": {"ang": [1.85, 1.88], "bond_index_ICOBI": [0.14, 0.14]}}, "height_of_its_lowest_C_over_the_outermost_O_ang": 1.65, "its_most_changed_bonds_free_and_adsorbed_ang": {"C–H": [[1.102, 1.198], [1.102, 1.193], [1.091, 1.084], [1.091, 1.086]], "Ta–N": [[2.027, 2.076], [2.026, 2.073], [2.042, 2.035], [1.985, 1.979]], "C–N": [[1.444, 1.398], [1.444, 1.402], [1.448, 1.459], [1.448, 1.459]]}, "largest_move_in_the_slab_but_for_H_ang": {"O": 0.04}, "shortest_distance_to_its_periodic_images_ang": 3.59}, "parts_of_the_energy_eV": {"straining_the_slab": 0.07, "straining_the_adsorbate": 0.57, "between_its_periodic_images_without_the_slab": -0.08, "joining_the_two_in_those_shapes": -2.75}, "rVV10's_term_within_the_whole_eV": -1.25, "bader_charges_e": {"net_on_the_adsorbate's_atoms": 0.49, "at_its_closest_bonds_before_and_after": {"adsorbate H (which had bonds to 1 C)": [-0.03, -0.05], "surface Ir": [-0.06, -0.04]}}, "dipole_of_the_free_adsorbate_debye": 0.68, "work_function_clean_and_covered_eV": [5.76, 3.6], "d_band_centre_of_the_clean_site_from_the_fermi_level_eV": {"Ir": -2.27}, "structure": {"about": "In Å, from the slab's nearest atom, with z along the outward normal.", "cell_ang": [[10.844, 0.0, 0.0], [-5.422, 9.391, 0.0], [0.0, 0.0, 32.0]], "adsorbate": ["Ta 1.07 -2.43 4.51", "C -1.59 -0.80 4.18", "N -0.19 -0.94 3.80", "C 0.20 0.07 2.91", "H -2.25 -0.86 3.30", "H -1.88 -1.59 4.88", "H -1.75 0.17 4.65", "H 1.27 0.15 2.78", "H -0.27 1.04 3.11", "H -0.24 -0.17 1.83", "C -0.27 -5.04 5.07", "N -0.43 -3.78 4.34", "C -1.63 -3.88 3.52", "H -1.16 -5.24 5.69", "H 0.61 -5.02 5.71", "H -0.17 -5.89 4.37", "H -1.76 -2.99 2.90", "H -2.52 -4.02 4.14", "H -1.57 -4.74 2.83", "C 3.78 -1.04 3.51", "N 2.60 -1.09 4.36", "C 2.50 0.17 5.10", "H 3.83 -1.91 2.86", "H 4.70 -1.00 4.11", "H 3.77 -0.15 2.88", "H 3.39 0.31 5.73", "H 1.62 0.18 5.74", "H 2.45 1.02 4.41", "C -0.15 -2.65 7.30", "N 1.04 -2.41 6.49", "C 2.18 -2.15 7.35", "H -1.01 -2.88 6.66", "H -0.39 -1.77 7.91", "H 0.01 -3.50 7.98", "H 2.38 -3.02 7.99", "H 3.07 -1.93 6.76", "H 1.98 -1.29 8.01", "C 3.78 -4.00 4.38", "N 2.42 -3.87 3.87", "C 2.14 -4.85 2.92", "H 3.99 -3.23 5.12", "H 3.91 -4.98 4.85", "H 4.52 -3.92 3.57", "H 2.67 -4.58 1.88", "H 2.59 -5.83 3.12", "H 1.09 -4.93 2.67"], "nearest_atoms_of_the_slab": ["Ir 0.00 0.00 0.00", "Ir 2.71 -4.69 0.01", "O 0.04 -3.11 1.25", "O 2.71 1.57 1.27", "O 5.43 -3.13 1.27", "O 2.72 -7.82 1.27", "Ir 4.03 -2.31 0.03", "Ir -0.01 -4.75 0.02", "Ir -1.41 -2.32 0.03", "Ir 2.73 -0.05 0.02", "Ir -2.72 -0.06 0.04", "Ir -2.70 -4.69 -0.03", "Ir 1.43 -2.30 0.03", "Ir -1.30 2.39 0.04", "Ir 5.44 -4.75 0.04", "Ir 1.31 -7.01 0.04", "Ir 5.43 0.01 -0.03", "Ir 1.31 2.39 0.04", "Ir -1.30 -7.01 0.04", "Ir -4.01 -2.32 0.04"]}}, "as_the_other_functionals_relaxed_it": {"rev-vdW-DF2": {"lattice_longer_by_percent": 0.6, "bond_from_its_H_to_Ir_ang": 1.9}, "vdW-DF2": {"lattice_longer_by_percent": 4.0, "binding": "Its H is near enough to the surface's Ir for a long or partial bond.", "distance_from_its_H_to_Ir_ang": 2.21}}, "orbital_levels_from_the_vacuum_eV": {"about": "An empty level within 1.2 eV of the vacuum is left out.", "r²SCAN+rVV10": {"free_adsorbate": {"highest_filled": -4.47}}}, "runs_below": "They are those on the slab with its adsorbate, and any that ran out of memory. The references' had like inputs, and are left out with their warnings. The first steps were stopped after six on purpose, which the DFT code can call a failure.", "run_times": ["run in the DFT code that needed more memory: 96 s on 8 vCPUs (AMD EPYC).", "relaxations with a learned potential, and not DFT (114 atoms): 34 s on one shared H100.", "search for poses with the learned potential PET-MAD-S 1.6.0 and D3 (114 atoms): 1,762 s on 16 vCPUs (Intel Xeon).", "r²SCAN+rVV10 first steps from several poses in the DFT code, 5 runs (114 atoms): 601 to 2,272 s each on 8 vCPUs (AMD EPYC, Intel Xeon).", "r²SCAN+rVV10 relaxation, 6 runs (114 atoms): 518 to 2,563 s each on 8 vCPUs (AMD EPYC, Intel Xeon).", "r²SCAN+rVV10 single point, 2 runs (114 atoms): 321 to 582 s each on 16 vCPUs (AMD EPYC).", "rev-vdW-DF2 relaxation, 2 runs (114 atoms): 481 to 490 s each on 8 vCPUs (AMD EPYC).", "rev-vdW-DF2 single point, 2 runs (114 atoms): 88 to 260 s each on 16 vCPUs (AMD EPYC, Intel Xeon).", "vdW-DF2 relaxation, 2 runs (114 atoms): 873 to 1,747 s each on 8 vCPUs (AMD EPYC, Intel Xeon).", "vdW-DF2 single point, 2 runs (114 atoms): 175 to 383 s each on 16 vCPUs (Intel Xeon)."]}